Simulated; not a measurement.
{"formula": "K2Bi2Al2O7", "space_group": "P-3m1", "property": "refractive index and optical absorption", "method": {"name": "r²SCAN by independent particles, moved to HSE06's gap, without excitons, local fields, phonons or spin–orbit coupling", "program": "dft", "known_error": "In our tests on 54 crystals with direct gaps over 1.2 eV, it missed the refractive index measured below the gap by 3% on average, while Abbe numbers were about a quarter too high, and absorption near the edge was often only half the measured."}, "notes": ["If p, d or f levels of Bi form a band edge, spin–orbit coupling mixes them, which can brighten a weak or forbidden transition, though not one that parity forbids, and can shrink the spread between polarisations.", "Coordinates of k are in the reciprocal axes of the conventional cell."], "caution": "Some of these results are doubtful; see the notes after them.", "structure": {"cell": {"a": 5.744, "c": 8.059}, "sites": [["K", "2d", "1/3", "2/3", 0.4166], ["Bi", "2d", "1/3", "2/3", 0.8556], ["Al", "2c", 0, 0, 0.2155], ["O", "1a", 0, 0, 0], ["O", "6i", 0.1659, 0.8341, 0.7076]], "relaxed_in": "r²SCAN", "starting_structure": "a calculated one, made by putting other elements into a structure from the Materials Project or the Crystallography Open Database and relaxing it with the learned potential PET-OMat"}, "values": {"refractive_index_at_long_wavelengths": 1.8, "electronic_permittivity": 3.24, "refractive_index_at_589_nm": 1.84, "refractive_index_at_589_nm_by_polarisation": {"across c": 1.86, "along c": 1.82}, "birefringence_at_long_wavelengths": 0.034, "birefringence_at_589_nm": 0.043, "abbe_number": 25, "onset_of_direct_absorption_at_1_per_μm_eV": 4.76, "onset_above_band_gap_eV": 0.26, "onset_of_direct_absorption_at_10_per_μm_eV": 4.94, "direct_absorption_at_589_nm_per_μm": 0, "efficiency_of_an_ideal_solar_cell_0.5_μm_thick_by_direct_absorption_percent": 0.0}, "ground_state": {"method": "r²SCAN", "program": "dft", "energy_above_hull_meV_per_atom": 11, "magnetic_order": "none"}, "notes_on_the_results": {"notes": ["Every transition is moved up by 0.78 eV, which makes the least direct gap 4.70 eV, as in HSE06. The band gap in HSE06 is 4.50 eV, and without phonons nothing is absorbed between the two.", "The transition across r²SCAN's least direct gap, at a point near k = (0.32, 0.32, 0), is weak: its Kane energy 2|p|²/m is 0.25 eV, as a mean over polarisations (0.37 across c and 0.00 along c). That is summed over the 2 transitions within about 0.03 eV of the lowest. The first transition at that point whose mean Kane energy is 1 eV or more lies 0.12 eV higher.", "Some polarisation reaches 1 per μm at 4.74 eV, and at 5.04 eV all of them do, a spread of 0.30 eV. By axis, it is first reached at 4.74 eV across c and 5.04 eV along c.", "Up to 12 eV, the mean ε₂, smoothed by 0.1 eV, has 5 peaks, of which the lowest in energy and the most prominent are 4.3 at 5.4 eV, 3.5 at 6.3 eV, 3.6 at 7.9 eV and 2.6 at 10.6 eV.", "Spin–orbit coupling, which is left out, narrows the least direct gap by 0.06 eV, and may move the onsets by as much.", "The onsets share the error of HSE06's gap. In our tests on crystals other than halides to which it gave 4 to 6 eV, HSE06 missed 14 measured band gaps by 0.4 eV on average, nearly always too narrow, and 28 edges of absorption by as much, either way.", "The remaining notes are on the crystal's structure and ground state.", "Without spin–orbit coupling, a wide gap in r²SCAN of an oxide of Bi is typically within about 10% of the measured edge of absorption."]}, "run_times": {"this_property": ["HSE06 single point with band energies (13 atoms, 36 k-points, bands at 6 k-points): 18 s on 16 vCPUs (AMD EPYC).", "r²SCAN single point with independent-particle optics (13 atoms, 100 k-points, 95 bands, k·p interpolation between the k-points): 33 s on 4 vCPUs (Intel Xeon).", "r²SCAN single point with independent-particle optics (13 atoms, 100 k-points, 1 k-point for the optics, 26 empty bands): 11 s on 4 vCPUs (Intel Xeon).", "Together these used 7.7 vCPU-minutes."]}}